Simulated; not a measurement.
{"formula": "NiCo2Se6", "space_group": "C2/m", "property": "relaxed structure and formation energy", "method": {"name": "r²SCAN+rVV10", "program": "dft", "known_error": "On layered crystals in our tests, it missed measured formation enthalpies by 0.08 eV per atom and volumes by 1.9% on average. Its competing phases and elements may have used any of our builds. Put on one zero, their energies agreed within 0.13 meV per atom in nine of ten, but about one magnetic run in fifty ended in another state."}, "notes": ["A learned potential took the relaxation's first steps, and DFT finished it. No distortion of lower symmetry was looked for, except any that an order of spins or orbitals brings, so the crystal may be unstable against one.", "The hull is built from a list of measured and predicted phases of these elements, in the same method. Most of those were relaxed by a learned potential and then loosely by DFT, which in a few left the potential's cell as it was.", "In our tests the cohesive energies of 22 transition metals missed by 0.4 eV per atom on average, and a compound carries its elements' errors in proportion.", "The states at the Fermi level are averaged over about 0.1 eV.", "A label such as Se1 counts that element's sites, in the structure's order.", "The formation energy is relative to ferromagnetic fcc Ni, ferromagnetic fcc Co (lower in r²SCAN+rVV10 than its usual form) and trigonal Se.", "Our list of phases has no other structure of this formula, so none was compared."], "caution": "Some of these results are doubtful; see the notes after them.", "structure": {"cell": {"a": 10.471, "b": 3.603, "c": 10.296, "beta": 118.76}, "sites": [["Ni", "2a", 0, 0, 0], ["Co", "4i", 0.335, 0, 0.6667], ["Se", "4i", 0.1097, 0, 0.4476], ["Se", "4i", 0.2232, 0, 0.2233], ["Se", "4i", 0.4409, 0, 0.1126]], "relaxed_in": "r²SCAN+rVV10", "before_relaxation": {"source": "a calculated one from the Alexandria database", "space_group": "C2/m", "cell": {"a": 10.788, "b": 3.618, "c": 10.029, "beta": 113.09}, "sites": [["Ni", "2a", 0, 0, 0], ["Co", "4i", 0.3334, 0, 0.6663], ["Se", "4i", 0.1228, 0, 0.4648], ["Se", "4i", 0.2118, 0, 0.2059], ["Se", "4i", 0.4556, 0, 0.1336]]}}, "values": {"formation_energy_eV_per_atom": -0.299, "energy_above_hull_meV_per_atom": 58, "cohesive_energy_eV_per_atom": 3.75, "band_gap_eV": 0.0, "states_at_fermi_level_per_eV_per_atom": 0.42, "unenhanced_sommerfeld_coefficient_mJ_per_K2_per_mol_of_atoms": 1.0, "density_g_per_cm3": 6.34, "volume_Å3_per_atom": 18.92, "magnetic_order": "none", "dimensions_of_bonding": 2, "is_polar": false, "nearest_neighbours_Å": {"Co–Se": 2.35, "Ni–Se": 2.36}, "neighbours": {"Ni": "6 Se (2 at 2.36 and 4 at 2.38 Å) [NiSe₆ octahedron, angles 82 to 98°]", "Co": "6 Se (2 at 2.35, 2 at 2.36 and 2 at 2.37 Å) [CoSe₆ octahedron, angles 81 to 100°]", "Se1": "3 Co (1 at 2.35 and 2 at 2.37 Å)", "Se2": "2 Co at 2.36 Å and 1 Ni at 2.36 Å", "Se3": "1 Co at 2.35 Å and 2 Ni at 2.38 Å"}, "shortest_distances_of_other_pairs_Å": {"Ni–Co": 3.51, "Co–Co": 3.51, "Ni–Ni": 3.6}, "lowest_mixture_of_other_formulas": [{"formula": "CoSe2", "space_group": "Pnnm", "share_of_atoms": 0.667, "formation_energy_eV_per_atom": -0.363, "structure_is_from": "the Materials Project"}, {"formula": "NiSe2", "space_group": "Pa-3", "share_of_atoms": 0.333, "formation_energy_eV_per_atom": -0.346, "structure_is_from": "the Materials Project"}], "energy_above_that_mixture_meV_per_atom": 58}, "notes_on_the_results": {"notes": ["In a separate calculation of its elastic constants at 0 K, a strain lowered the structure's energy, so it came out mechanically unstable. These values are for it undistorted.", "Through its 6 Se, Ni shares edges with 2 Ni and 4 Co. Through its 6 Se, Co shares edges with 2 Ni and 4 Co.", "The strongest bonds, judged by their lengths, form layers, and the shortest contact between those is Se–Se at 2.97 Å.", "No lower state came from starting with parallel or opposed spins."]}, "run_times": {"relaxation_and_ground_state": ["The learned potential PET-OMat, first guess at the structure, which DFT may not use (9 atoms): 11 s on 4 vCPUs (AMD EPYC).", "r²SCAN+rVV10 single point (9 atoms, 54 k-points, spin-polarised): 21 s on 4 vCPUs (AMD EPYC).", "r²SCAN+rVV10 single point, 31 runs (light settings): from 7 s (9 atoms, 288 k-points) to 2.1 min (18 atoms, 144 k-points, spin-polarised) on 16 vCPUs (AMD EPYC), summing to 12 min.", "r²SCAN+rVV10 relaxation, 3 runs (9 atoms): from 25 s (225 k-points, 9 steps) to 32 s (540 k-points, 7 steps) on 16 vCPUs (AMD EPYC), summing to 85 s.", "r²SCAN+rVV10 single point with band energies (9 atoms, 288 k-points, bands at 432 k-points): 23 s on 16 vCPUs (AMD EPYC).", "Together these used 3.8 vCPU-hours."]}}